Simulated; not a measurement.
{"formula": "Mg2AgAu3", "space_group": "C2/m", "property": "Bader charges", "method": {"name": "r²SCAN, with Bader's analysis of the density", "program": "our DFT code", "known_error": "In our tests on over 100 crystals, our DFT code's and VASP's mean charges of an element differed by 0.01 e in the median, and by about 0.3 e at most, in perchlorates, where our DFT code's match a calculation with all the electrons."}, "notes": ["Sites are numbered by element in the order of the structure's list, and are given only where an element's atoms differ by 0.05 e or more.", "A Bader charge is not an oxidation state: in a salt it's usually smaller, and in an alloy it also counts how the atoms share the space.", "Our own script averages the atoms' charges, and gives any maximum of the density on a bond between two like atoms of a non-metal or metalloid to those atoms.", "Electrons between the atoms, as in an electride, count as an atom's unless the density has a maximum there.", "The values leave out spin–orbit coupling."], "caution": "The crystal's structure or ground state is in some doubt; see the notes after the results.", "values": {"mean_charges_e": {"Mg": 1.6, "Ag": -0.64, "Au": -0.86}, "charges_of_unlike_sites_e": {"Au1": -1.0, "Au2": -0.99, "Au3": -0.58}, "mean_basin_volumes_Å3": {"Mg": 5.9, "Ag": 23.2, "Au": 23.6}}, "structure": {"cell": {"a": 14.926, "b": 4.066, "c": 8.43, "beta": 124.29}, "sites": [["Mg", "4i", 0.0819, 0, 0.4252], ["Mg", "4i", 0.2529, 0, 0.8623], ["Ag", "4i", 0.4181, 0, 0.2987], ["Au", "4i", 0.0993, 0, 0.9588], ["Au", "4i", 0.2609, 0, 0.3835], ["Au", "4i", 0.4208, 0, 0.8012]], "relaxed_in": "r²SCAN", "starting_structure": "a calculated one from the Alexandria database"}, "ground_state": {"method": "r²SCAN", "program": "our DFT code", "energy_above_hull_meV_per_atom": 74, "magnetic_order": "none"}, "notes_on_the_results": {"notes": ["The remaining notes are on the crystal's structure and ground state.", "Another structure of this formula, one from Alexandria in space group P4/mmm, lies 64 meV per atom below the crystal."]}, "run_times": {"this_property": ["Our DFT code, r²SCAN single point with Bader charges (12 atoms, 384 k-points): 33 s on 16 vCPUs (Intel Xeon)."]}}